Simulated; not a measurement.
{"material": "amorphous SiO₂/largely crystalline HfO₂ with an oxide layer of 50% Ca and 50% La, at 3.6×10¹⁴ cations/cm²", "family": "thinner and thicker dipole layers between amorphous silica and largely crystalline hafnia", "design": {"dopant": "Ca", "codopant": "La", "share": 50, "cations": 4}, "added_cations_1e14_per_cm2": {"Ca": 1.81, "La": 1.81}, "method": "Learned potentials made this structure. NEP89 quenched the two films, and PET-MAD relaxed them, and then, with every mass set to 25 u, melted the middle of the stack at 5000 K, held it at 3200 K for 4.5 ps, cooled it to 1400 K in 9 ps and then to 100 K, and relaxed it. r²SCAN at 500 eV (PAW, Γ point, dipole correction) then relaxed it for up to 12 steps, towards 0.12 eV/Å. Atoms tagged 0 stayed where the potentials put them, and those tagged 2 moved as one body. The undoped stacks' and crystalline oxides' values were calculated beforehand in the DFT code, with the same PAW files. A threshold shift is the vacuum step of a blank, which is the same stack with a layer of HfO₂, less this stack's. The blank's layer has as many cations as this one. What HSE06 adds to the blank is taken from a blank with eight. No cell was tested for whether bonds still join the silica to the hafnia.", "check_against_measurements": "At this dose the method failed its check. With La, Al and Y, mean shifts from the blank were 0.165 V off, where predicting no shift gives 0.166, though the three came out in the measured order. From the stack with no layer, which wasn't the check's zero, they were 0.05 V off. The measured values were interpolated or scaled from other doses, and the other elements and quantities are unchecked at this one. No measured shift was compared for Ca. Measured with La alone, in other stacks: −55 mV for each 10¹⁴/cm² (Suarez-Segovia et al., IEEE Electron Device Letters), and −0.35 V from a cap of unknown dose (Sato et al., VLSI Symposium 2008).", "limits": "There is no silicon channel, gate metal or fixed charge, and the layer was put at the interface by hand. The potentials have no explicit long-range electrostatics. PET-MAD's energies favour large dipoles more than r²SCAN's do, so it probably exaggerates differences between layers. The slab's free faces can set its gap. The melt's height is fixed by an assumed volume for each oxide, which the added thickness mostly repeats.", "note": "This is one small glass. Its step scatters from glass to glass by 0.6 to 1.2 V, depending on the layer, so only the mean of many is a prediction. A state's shares are as the DFT code divides it among the atoms, and another division would give other shares.", "zero_of_the_shifts": "The blank only adds HfO₂ to HfO₂, which should shift nothing, yet its vacuum step lies 0.21 ± 0.05 V from that of the stack with no layer, for an unknown cause. So the zero of these shifts is unsure by about that much, and those from the blank were mostly more negative than the measured ones.", "threshold_shift_of_all_cells_V": {"mean": -0.35, "standard_error": 0.078, "cells": 127, "mean_from_the_stack_with_no_layer": -0.136}, "r2SCAN": {"vacuum_step_hafnia_less_silica_eV": -1.039, "slab_gap_eV": 4.117, "highest_filled_state_shares": {"Si": 0.0, "O": 0.94, "Hf": 0.04, "La": 0.01, "Ca": 0.01}, "lowest_empty_state_shares": {"Si": 0.01, "O": 0.48, "Hf": 0.47, "La": 0.01, "Ca": 0.02}, "threshold_shift_V": -0.221, "largest_force_left_eV_per_angstrom": 0.089, "dopants": {"Ca": {"effective_coordination_number": 5.08, "oxygen_bond_angstrom": 2.341, "share_of_its_oxygens_on_Si": 0.42, "share_of_its_oxygens_on_Hf": 0.75}, "La": {"effective_coordination_number": 4.95, "oxygen_bond_angstrom": 2.38, "share_of_its_oxygens_on_Si": 0.58, "share_of_its_oxygens_on_Hf": 0.58}}, "Si_O_Si_bridges": 44, "oxygens_on_one_Si": 8, "O_O_bonds": 0}, "structure_from_the_learned_potentials": {"cell_angstrom": [10.5, 10.5, 28.0], "elements": "Si O Si O O O O O O Si O O O O Si Si O Si O Si O O O O Si O Si Si O O Si O O Si Si Si O O O Si O Si O O O Si Si Si Si O O O O O O O O O O O Si Si O O Si O O Si O O O O O O O Hf Hf O O Hf O O O Hf O O Hf O Hf O O Hf O Hf O O Hf Hf O O Hf O O Hf O O O O Hf Hf Hf O O O O O Hf O Hf O O O O O O O O Hf Hf O O O Hf Hf Hf O O O O O O Hf Hf O La O O Ca O La Ca O O", "tags": "000101000011010100011110011110011111011001010010000110010001110111100011112121111121212121212111112212112121222211122122222112111221221212221222111111111", "positions_angstrom": [[9.522, 5.212, 6.58], [1.116, 10.161, 7.791], [8.882, 2.516, 6.574], [0.563, 1.41, 9.807], [2.77, 6.05, 5.748], [5.735, 4.131, 13.324], [8.828, 3.955, 5.797], [6.67, 3.954, 9.147], [2.35, 8.626, 5.866], [1.227, 9.735, 6.201], [0.395, 8.16, 12.793], [7.225, 10.336, 13.291], [7.623, 1.512, 6.307], [4.373, 8.325, 10.176], [9.323, 7.994, 6.52], [3.448, 4.478, 9.304], [2.025, 3.406, 5.486], [4.542, 7.228, 9.031], [2.175, 1.933, 7.536], [1.668, 1.101, 11.002], [8.383, 0.754, 11.051], [1.783, 2.368, 12.021], [2.764, 4.476, 13.186], [5.944, 7.46, 8.212], [6.15, 8.318, 6.832], [2.869, 7.973, 12.239], [8.382, 0.894, 12.673], [10.272, 7.9, 9.592], [2.818, 0.735, 9.856], [8.635, 5.38, 7.948], [1.447, 2.0, 6.079], [7.132, 9.004, 10.532], [6.103, 2.426, 11.103], [5.599, 10.479, 13.547], [9.541, 5.283, 11.383], [1.882, 4.034, 11.919], [1.71, 0.561, 5.358], [4.227, 3.105, 9.528], [4.848, 9.71, 12.347], [3.375, 7.465, 6.316], [9.518, 6.581, 5.738], [6.304, 2.794, 12.655], [7.717, 8.217, 6.412], [4.402, 5.741, 9.627], [3.365, 7.484, 7.942], [2.111, 4.739, 6.462], [1.478, 8.626, 11.689], [8.258, 4.146, 8.923], [6.875, 0.624, 7.473], [3.033, 4.495, 7.757], [9.944, 7.774, 8.026], [5.363, 1.611, 13.389], [8.514, 5.663, 12.515], [5.924, 9.937, 6.925], [8.842, 2.826, 8.172], [9.633, 9.274, 10.124], [4.935, 7.755, 5.861], [0.576, 4.932, 6.96], [10.242, 9.147, 5.832], [1.296, 8.056, 10.164], [8.192, 10.029, 9.947], [5.764, 2.692, 9.553], [5.98, 1.523, 8.465], [9.677, 6.654, 10.46], [4.422, 8.264, 11.773], [9.024, 4.171, 10.34], [7.838, 2.401, 13.042], [1.67, 0.915, 8.689], [10.326, 1.927, 6.202], [8.086, 10.448, 8.318], [2.256, 4.459, 10.398], [5.368, 7.081, 12.312], [7.104, 3.656, 18.081], [8.171, 0.924, 18.748], [1.244, 4.62, 22.637], [5.277, 6.072, 14.121], [8.249, 6.064, 21.107], [10.245, 0.246, 16.202], [9.0, 8.405, 14.581], [3.192, 9.149, 15.594], [1.819, 5.253, 16.059], [1.368, 1.003, 18.939], [6.492, 2.229, 20.631], [0.656, 4.61, 17.48], [1.237, 2.176, 22.574], [0.846, 8.902, 18.653], [2.992, 3.472, 22.214], [8.749, 8.492, 17.421], [6.494, 3.479, 22.218], [2.598, 3.969, 18.155], [4.747, 9.87, 22.634], [3.098, 1.933, 18.08], [9.99, 7.472, 20.616], [2.723, 9.012, 18.808], [10.224, 2.83, 17.223], [4.626, 4.952, 15.815], [6.649, 5.492, 18.462], [6.406, 1.908, 18.484], [6.497, 10.199, 20.82], [8.25, 9.876, 22.632], [9.983, 7.42, 18.516], [2.997, 4.943, 20.822], [6.606, 6.556, 16.89], [0.197, 9.465, 14.583], [9.993, 10.198, 20.81], [4.72, 5.717, 18.936], [2.992, 2.222, 20.626], [1.488, 10.241, 11.814], [4.747, 0.813, 21.112], [9.997, 8.725, 22.2], [1.244, 0.81, 21.099], [9.985, 2.226, 20.62], [0.422, 4.768, 12.129], [3.853, 7.331, 14.746], [3.141, 10.268, 17.342], [8.245, 2.184, 22.583], [4.747, 6.061, 21.11], [6.957, 6.91, 14.41], [2.998, 8.724, 22.204], [6.507, 7.477, 20.625], [3.0, 7.47, 20.621], [2.999, 10.195, 20.813], [4.741, 4.622, 22.642], [4.974, 10.062, 14.95], [1.355, 8.173, 15.514], [1.246, 7.428, 22.569], [3.329, 7.689, 17.48], [3.5, 5.673, 17.269], [10.08, 1.01, 17.98], [8.256, 7.433, 22.582], [6.496, 4.949, 20.828], [9.754, 6.046, 16.814], [8.244, 0.817, 21.105], [1.246, 6.056, 21.103], [8.273, 7.22, 16.006], [4.74, 2.179, 22.587], [4.94, 2.293, 17.074], [4.752, 7.429, 22.58], [8.246, 4.627, 22.638], [9.995, 4.943, 20.818], [4.713, 0.924, 19.093], [6.502, 8.726, 22.21], [9.992, 3.473, 22.209], [1.248, 9.87, 22.624], [4.013, 2.856, 14.973], [2.041, 10.455, 14.551], [2.318, 2.194, 16.249], [0.575, 1.929, 14.933], [8.396, 6.173, 19.087], [7.967, 7.854, 12.426], [1.742, 6.46, 14.078], [1.034, 6.035, 18.874], [9.772, 0.62, 13.428]]}, "structure_after_r2SCAN": {"cell_angstrom": [10.5, 10.5, 28.0], "elements": "Si O Si O O O O O O Si O O O O Si Si O Si O Si O O O O Si O Si Si O O Si O O Si Si Si O O O Si O Si O O O Si Si Si Si O O O O O O O O O O O Si Si O O Si O O Si O O O O O O O Hf Hf O O Hf O O O Hf O O Hf O Hf O O Hf O Hf O O Hf Hf O O Hf O O Hf O O O O Hf Hf Hf O O O O O Hf O Hf O O O O O O O O Hf Hf O O O Hf Hf Hf O O O O O O Hf Hf O La O O Ca O La Ca O O", "tags": "000101000011010100011110011110011111011001010010000110010001110111100011112121111121212121212111112212112121222211122122222112111221221212221222111111111", "positions_angstrom": [[9.522, 5.212, 6.58], [1.116, 10.161, 7.791], [8.882, 2.516, 6.574], [0.571, 1.494, 9.782], [2.77, 6.05, 5.748], [5.489, 4.023, 13.267], [8.828, 3.955, 5.797], [6.67, 3.954, 9.147], [2.35, 8.626, 5.866], [1.227, 9.735, 6.201], [0.163, 8.248, 12.798], [6.976, 10.233, 13.304], [7.623, 1.512, 6.307], [4.243, 8.302, 10.164], [9.323, 7.994, 6.52], [3.474, 4.496, 9.284], [2.025, 3.406, 5.486], [4.542, 7.228, 9.031], [2.175, 1.933, 7.536], [1.65, 1.176, 10.993], [8.195, 0.692, 11.067], [1.855, 2.472, 11.986], [2.801, 4.69, 13.092], [5.944, 7.46, 8.212], [6.15, 8.318, 6.832], [2.658, 8.071, 12.305], [8.134, 0.784, 12.687], [10.213, 7.928, 9.606], [2.798, 0.723, 9.874], [8.635, 5.38, 7.948], [1.447, 2.0, 6.079], [7.086, 8.902, 10.462], [6.018, 2.364, 11.098], [5.345, 10.39, 13.528], [9.529, 5.304, 11.365], [1.91, 4.14, 11.867], [1.71, 0.561, 5.358], [4.214, 3.108, 9.517], [4.681, 9.717, 12.233], [3.375, 7.465, 6.316], [9.518, 6.581, 5.738], [6.101, 2.692, 12.665], [7.717, 8.217, 6.412], [4.462, 5.73, 9.606], [3.365, 7.484, 7.942], [2.111, 4.739, 6.462], [1.277, 8.743, 11.746], [8.258, 4.146, 8.923], [6.875, 0.624, 7.473], [3.033, 4.495, 7.757], [9.944, 7.774, 8.026], [5.135, 1.519, 13.376], [8.524, 5.602, 12.538], [5.924, 9.937, 6.925], [8.842, 2.826, 8.172], [9.59, 9.32, 10.096], [4.935, 7.755, 5.861], [0.576, 4.932, 6.96], [10.242, 9.147, 5.832], [1.208, 8.116, 10.226], [8.118, 9.984, 9.938], [5.751, 2.69, 9.548], [5.98, 1.523, 8.465], [9.607, 6.668, 10.444], [4.18, 8.267, 11.757], [9.035, 4.17, 10.333], [7.615, 2.286, 13.112], [1.67, 0.915, 8.689], [10.326, 1.927, 6.202], [8.086, 10.448, 8.318], [2.256, 4.545, 10.344], [5.06, 7.058, 12.336], [6.495, 3.646, 18.021], [7.659, 0.903, 18.712], [0.716, 4.586, 22.573], [4.811, 5.875, 14.042], [7.721, 6.031, 21.043], [9.782, 0.187, 16.227], [8.62, 8.234, 14.507], [2.809, 9.034, 15.605], [1.376, 5.188, 15.943], [0.872, 0.979, 18.87], [5.964, 2.195, 20.567], [0.237, 4.556, 17.404], [0.709, 2.142, 22.51], [0.367, 8.826, 18.639], [2.465, 3.438, 22.149], [8.314, 8.403, 17.308], [5.966, 3.445, 22.154], [2.181, 3.926, 18.02], [4.219, 9.837, 22.57], [2.604, 1.862, 17.964], [9.463, 7.438, 20.552], [2.238, 8.932, 18.776], [9.763, 2.781, 17.176], [4.271, 4.762, 15.759], [6.112, 5.506, 18.408], [5.896, 1.866, 18.409], [5.969, 10.165, 20.756], [7.722, 9.843, 22.568], [9.491, 7.346, 18.451], [2.469, 4.909, 20.758], [6.09, 6.618, 16.869], [-0.198, 9.364, 14.665], [9.466, 10.164, 20.746], [4.184, 5.704, 18.856], [2.464, 2.188, 20.562], [1.351, 10.36, 11.834], [4.219, 0.78, 21.048], [9.469, 8.692, 22.136], [0.717, 0.776, 21.035], [9.458, 2.192, 20.556], [0.439, 4.834, 12.096], [3.44, 7.127, 14.853], [2.676, 10.202, 17.307], [7.717, 2.15, 22.519], [4.219, 6.028, 21.046], [6.591, 6.55, 14.346], [2.47, 8.69, 22.14], [5.979, 7.443, 20.561], [2.473, 7.436, 20.557], [2.471, 10.161, 20.749], [4.213, 4.589, 22.578], [4.631, 9.897, 14.863], [0.956, 8.052, 15.552], [0.718, 7.395, 22.505], [2.869, 7.639, 17.448], [3.084, 5.639, 17.082], [9.572, 0.984, 17.983], [7.729, 7.399, 22.518], [5.968, 4.916, 20.764], [9.282, 5.932, 16.748], [7.717, 0.784, 21.041], [0.718, 6.023, 21.039], [7.811, 7.08, 15.932], [4.212, 2.146, 22.523], [4.467, 2.12, 16.93], [4.224, 7.396, 22.516], [7.718, 4.593, 22.574], [9.468, 4.91, 20.754], [4.194, 0.935, 19.036], [5.974, 8.693, 22.146], [9.464, 3.439, 22.145], [0.72, 9.837, 22.56], [3.619, 2.694, 14.877], [1.654, 10.302, 14.571], [1.856, 2.134, 16.119], [0.009, 1.906, 14.99], [7.875, 6.154, 19.024], [7.594, 7.664, 12.422], [1.342, 6.431, 14.016], [0.521, 5.948, 18.822], [9.511, 0.51, 13.446]]}, "run_times": ["melt and quench of 2 cells with the learned potential PET-MAD, 64 runs (153 atoms): 2,078 to 5,791 s each on 4 vCPUs (AMD EPYC, Intel Xeon).", "r²SCAN relaxation, 127 runs (153 atoms): 92 to 796 s each on 16 vCPUs (AMD EPYC, Intel Xeon).", "HSE06 single point, 4 runs (153 atoms): 467 to 1,190 s each on 16 vCPUs (AMD EPYC, Intel Xeon)."]}